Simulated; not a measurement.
{"kind": "the pinning of a ferroelectric domain wall by a point defect", "material": "BaTiO₃", "phase": "the tetragonal perovskite (P4mm), whose non-polar parent is cubic", "condition": "a bulk crystal with a and b held at SrTiO₃'s measured lattice constant (doi:10.1007/s002690000103) and c relaxed, as in an epitaxial film", "wall": "180° wall on (100)", "defect": "N in place of O, with a charge of −1", "site": "at (0.5, 0.5, 0) of the non-polar parent's cell", "method": "Plane-wave PAW DFT at 0 K, with no applied field and no zero-point energy, in our DFT code, whose builds are named with the runs below. The main method is r²SCAN+rVV10, on whose forces the structures were relaxed. The periodic cell has 180 sites and two walls, and is 35 Å long. Its vectors are held at the clean cell's, midway through a step. The defect repeats every 7.8 Å along the wall, one to 65 Å², and every energy is for that area. A uniform background balances its charge, with no correction. Its images make a charged sheet, whose field can attract a wall that is more polarisable than a domain. One wall was put at 4 places, 3.9 Å apart. At each, the defect began on its own site, wherever the switching had carried that, and its diffusion wasn't searched. Deep in a domain the defect lies 9.7 Å or more from either wall. Each time DFT relaxed it, the learned potential PET-MAD then relaxed 11 shaken copies, and DFT tried the lowest other forms that it found, and those from the wall's other places, if any. A wall's stated distance leaves out any slide or lean of under a fifth of a step. At its lowest place, the host's moves and any empty site count from a clean cell whose wall lies only about there, which can shift them by 0.1 Å or more. A climbing elastic band joins each place to the next. It began on the clean wall's path, and on another too where PET-MAD found a lower one from other orders of the moving rows. The wall was held flat, so that all the rows of atoms in one plane reverse together, and PET-MAD proposed the band's steps. A wall that moves row by row meets lower barriers. The values in r²SCAN, PBEsol, LDA and HSE06 are single points on the main method's structures, which tend to agree better than separate relaxations would. In one test such points' barriers in the LDA and HSE06 changed by 15 mJ/m² with the cell's length, or about a fifth of a typical 180° wall's. Our DFT code's energies are on a shifted 3×3×1 k-mesh, where the relaxations and the images of the bands had 2×2×1, at a cutoff of 540 eV (510 in HSE06). Its search for lower electronic states was on for each of those points, which were closed shells, without spin.", "numerical_checks": "For 55 cases in AlN, GaN and ZnO, a cell of 1.5 or 2 times the area, with longer columns, changed 54 bindings by 0.012 eV on average (7% of their mean size, and 0.15 eV at most, though some under 0.04 eV rose by half or more), and one by 0.22 eV, or 46% (GaN's N vacancy with a charge of +3, which took another form in the wider cell). But the barrier through the defect, less the clean wall's, fell in 46 of the 47 that have one, on average by about 100% of its mean size, and in nine enough to change its sign. For three defects in PbTiO₃, at 2.25 times the area, those two changes were 27% and 87%. For six at HfO₂'s Pbca wall, at twice the area, they were 7% and 104%, and for a charged vacancy the second changed sign. At another of HfO₂'s (010) walls three bindings fell by 8 to 38%, most for a charged vacancy that had held the wall partway through a step. So barriers, and such bindings, hold only for the cell that is named. Other walls of fluorites, and the niobates, hadn't been compared so. In 16 cases VASP's bindings on the same structures differed by 4% on average. Three times as many shaken copies changed none of 15 defects in AlN, HfO₂ and PbTiO₃ by over 1 meV, but shakes can miss a lower form altogether. Only fluorites can have had such starts, and the method says if they did. ", "series": ["The 180° wall on (100), in BaTiO₃, a bulk crystal with a and b held at SrTiO₃'s measured lattice constant (doi:10.1007/s002690000103) and c relaxed, as in an epitaxial film, with a defect at (0.5, 0.5, 0) of the non-polar parent's cell, in a supercell of 180 sites, changing the defect"], "lab_check": "No measured barrier or binding energy was found, nor any directly measured wall energy, so those are unchecked. The check on walls' widths was missed. In the main method PbTiO₃'s 90° wall has a width 2ξ of 3.5 Å, against 10 to 15 Å imaged at room temperature (65 to 77% less), and its energy of 70 mJ/m² is 40% above an estimate from those images (both as quoted in arXiv:cond-mat/0109257). Its 180° wall on SrTiO₃'s lattice goes from −90% to +90% in 1.4 cells, against 2 to 3 (arXiv:2209.01912). BaTiO₃'s 90° wall couldn't be compared, since its unstrained tetragonal phase is unstable at 0 K. PbTiO₃'s c/a is 1.086 in the main method and 1.167 in plain r²SCAN, against 1.064 at room temperature (2 and 10% more; doi:10.1107/S2052520616005114). Fe paired with an oxygen vacancy pins walls more than Nb does, as the hardening of PZT suggests (PMC5458888).", "frame": "The wall lies in the xy plane, with the domain A above it and B below, and a step moves it upwards, so that B grows. From the non-polar parent, A's cations are shifted against its anions towards +x, and B's towards −x, and at a 90° wall both towards +z as well. A row is a line of atoms along x.", "meanings": "The binding energy is how far the lowest of the wall's places lies below the defect deep in the domain that it prefers. It's about zero or negative for a defect that repels the wall. The highest climb is the largest rise from any place to a later one as the wall passes, where steps beyond those calculated are taken to have the clean barrier.", "binding_energy_eV": {"r²SCAN+rVV10": 0.008, "r²SCAN": 0.008, "PBEsol": 0.009, "LDA": 0.01, "HSE06": 0.006}, "energy_deep_in_B_less_that_deep_in_A_eV": {"r²SCAN+rVV10": 0.0, "r²SCAN": -0.001, "PBEsol": -0.001, "LDA": -0.001, "HSE06": -0.001}, "clean_wall's_barrier_eV": {"r²SCAN+rVV10": 0.321, "r²SCAN": 0.337, "PBEsol": 0.335, "LDA": 0.378, "HSE06": 0.435}, "barrier_of_the_step_through_the_defect_upwards_and_downwards_eV": {"r²SCAN+rVV10": [0.282, 0.282], "r²SCAN": [0.297, 0.298], "PBEsol": [0.278, 0.279], "LDA": [0.32, 0.321], "HSE06": [0.412, 0.413]}, "highest_climb_to_pass_the_defect_upwards_and_downwards_eV": {"r²SCAN+rVV10": [0.329, 0.329], "r²SCAN": [0.345, 0.345], "PBEsol": [0.344, 0.345], "LDA": [0.388, 0.389], "HSE06": [0.441, 0.442]}, "agreement": "Every method puts the defect's binding energy to the wall within 0.02 of zero. The methods agree on the sign of the barrier of the step through the defect, as the mean of its two directions, less the clean wall's, and span 62% of the largest value. Every method puts the highest climb to pass the defect, in the harder direction, less the clean wall's barrier within 0.02 of zero.", "as_the_wall_passes": {"states": ["defect deep in A", "wall 5.8 Å below the defect", "top of band 1", "wall 1.9 Å below the defect", "top of band 2", "wall 1.9 Å above the defect", "top of band 3", "wall 5.8 Å above the defect", "defect deep in B"], "energies_eV": {"r²SCAN+rVV10": [0.0, 0.0, 0.314, -0.008, 0.274, -0.008, 0.313, 0.0, 0.0], "r²SCAN": [0.0, 0.0, 0.33, -0.008, 0.289, -0.008, 0.329, 0.0, -0.001], "PBEsol": [0.0, 0.0, 0.328, -0.009, 0.269, -0.01, 0.327, -0.001, -0.001], "LDA": [0.0, 0.0, 0.37, -0.01, 0.31, -0.011, 0.369, -0.001, -0.001], "HSE06": [0.0, 0.0, 0.428, -0.006, 0.406, -0.007, 0.427, 0.0, -0.001]}}, "in_r²SCAN+rVV10": {"clean_wall_energy_mJ_per_m2": 18, "single_domain": {"lattice_Å": {"a": 3.905, "c": 4.159}, "tensile_stress_GPa": {"a": -4.9, "c": 0.0}, "change_of_polarisation_as_the_wall_passes_by_Berry_phases_µC_per_cm2": 86.8}, "deep_in_A": {"N in place of O": {"distances_to_the_nearest_counter_ions_Å": [1.79, 2.16, 2.77, 2.77, 2.77, 2.77], "Bader_charge": -1.52}, "furthest_move_of_a_host_atom": "Ti, by 0.11 Å"}, "deep_in_B": {"N in place of O": {"distances_to_the_nearest_counter_ions_Å": [1.79, 2.16, 2.77, 2.77, 2.77, 2.77], "Bader_charge": -1.52}, "furthest_move_of_a_host_atom": "Ti, by 0.11 Å"}, "at_the_lowest_of_the_wall's_places": {"N in place of O": {"distances_to_the_nearest_counter_ions_Å": [1.79, 2.15, 2.77, 2.77, 2.77, 2.77], "Bader_charge": -1.52}, "furthest_move_of_a_host_atom": "Ti, by 0.12 Å"}}, "from_the_last_filled_level_to_the_first_empty_one_on_the_k-mesh_deep_in_A_deep_in_B_and_at_the_lowest_place_eV": {"r²SCAN+rVV10": [2.02, 2.02, 2.03], "HSE06": [2.94, 2.95, 2.95], "with_the_walls_and_no_defect": {"r²SCAN+rVV10": 2.52, "HSE06": 3.63}}, "structure_in_r²SCAN+rVV10": {"about": "The atoms within 3.9 Å of the defect at the lowest of the wall's places, in Å from it.", "atoms": ["N 0.000 0.000 0.000", "Ti 1.792 0.000 -0.001", "Ti -2.149 0.001 0.001", "Ba -0.110 -1.960 -1.958", "Ba -0.110 1.961 -1.958", "Ba -0.049 -1.961 1.960", "Ba -0.049 1.961 1.961", "O 2.023 0.000 1.999", "O 2.078 -1.977 0.006", "O 2.079 1.977 0.006", "O 2.067 0.000 -1.994", "O -2.086 1.976 0.003", "O -2.085 -1.977 0.003", "O -2.093 -0.001 -1.993", "O -2.136 0.000 1.994"]}, "run_times": ["r²SCAN+rVV10 relaxation of the unit cell in our DFT code, with starts or steps proposed by the learned potential PET-MAD, and its Berry phases, 2 runs (5 atoms): 30 to 33 s each on 8 vCPUs (AMD EPYC).", "r²SCAN+rVV10 relaxations and elastic bands of a clean wall in our DFT code, with starts or steps proposed by the learned potential PET-MAD (45 atoms): 736 s on 8 vCPUs (AMD EPYC).", "r²SCAN+rVV10 single points in our DFT code, with a search for lower electronic states (45 atoms): 212 s on 8 vCPUs (AMD EPYC).", "r²SCAN+rVV10 relaxations and elastic bands of the clean wall in the defect's cell, in our DFT code, with starts or steps proposed by the learned potential PET-MAD (180 atoms): 3,442 s on 16 vCPUs (AMD EPYC).", "r²SCAN+rVV10 relaxations of the defect with the wall at one place, in our DFT code, with starts or steps proposed by the learned potential PET-MAD, 6 runs (180 atoms): 275 to 932 s each on 16 vCPUs (AMD EPYC, Intel Xeon).", "r²SCAN+rVV10 relaxations in our DFT code, where the defect's forms at the wall's places differed, from each other's: 6 s on 16 vCPUs (AMD EPYC).", "r²SCAN+rVV10 elastic bands of one step of the wall, in our DFT code, with starts or steps proposed by the learned potential PET-MAD, 3 runs (180 atoms): 884 to 1,868 s each on 16 vCPUs (AMD EPYC, Intel Xeon).", "r²SCAN+rVV10 single points in our DFT code, with a search for lower electronic states, 2 runs (180 atoms): 2,652 to 3,100 s each on 16 vCPUs (Intel Xeon, Intel Xeon 6975P-C).", "r²SCAN single points in our DFT code, with a search for lower electronic states, 2 runs (180 atoms): 2,576 to 3,559 s each on 16 vCPUs (AMD EPYC 9755, Intel Xeon).", "PBEsol single points in our DFT code, with a search for lower electronic states, 2 runs (180 atoms): 1,127 to 1,179 s each on 16 vCPUs (Intel Xeon, Intel Xeon 6975P-C).", "LDA single points in our DFT code, with a search for lower electronic states, 2 runs (180 atoms): 327 to 864 s each on 16 vCPUs (AMD EPYC, Intel Xeon 6975P-C).", "HSE06 single points in our DFT code, with a search for lower electronic states, 2 runs (180 atoms): 205 to 344 s each on one H100."]}